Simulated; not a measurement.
{"formula": "CuPtAsS2", "space_group": "Cmc2_1", "property": "band gap", "method": {"name": "HSE06, without phonons or spin–orbit coupling, but for the values that name the coupling", "program": "dft", "known_error": "In our tests on nine compounds of Pd, Pt or Ir without moments, none an oxide, fluoride or chloride, HSE06 missed the measured gap by 0.3 eV on average, either way."}, "notes": ["HSE06's band edges were sought on its k-mesh, at points where the ground state's bands lie at or near their edges, and where its own levels pointed to a narrower gap. So a place that symmetry doesn't fix is usually taken from those bands, and is only rough.", "The change that spin–orbit coupling makes to the gap is from HSE06 made self-consistent with it.", "Coordinates of k are in the reciprocal axes of the conventional cell.", "The remaining notes are on the crystal's structure and ground state.", "r²SCAN puts Cu's and Ag's filled d levels too high, so such a compound's gap is typically 0.6 to 1.1 eV too narrow, and can close."], "values": {"band_gap_eV": 0.43, "gap_type": "indirect", "valence_top_at": "zone-boundary point k = (0, 1, 0)", "conduction_bottom_at": "near k = (0.35, 0, 0.39)", "least_direct_gap_eV": 1.08, "least_direct_gap_at": "near k = (0, 1, 0.33)", "band_gap_with_spin_orbit_eV": 0.42, "least_direct_gap_with_spin_orbit_eV": 1.13}, "structure": {"cell": {"a": 3.767, "b": 15.83, "c": 5.87}, "sites": [["Cu", "4a", 0, 0.0514, 0], ["Pt", "4a", 0, 0.3236, -0.013], ["As", "4a", 0, 0.2673, 0.5964], ["S", "4a", 0, 0.0822, 0.3752], ["S", "4a", 0, 0.383, 0.3662]], "relaxed_in": "r²SCAN", "starting_structure": "a measured one from the Crystallography Open Database"}, "ground_state": {"method": "r²SCAN", "program": "dft", "energy_above_hull_meV_per_atom": 0, "band_gap_eV": 0.0, "band_gap_with_spin_orbit_eV": 0.0, "magnetic_order": "none"}, "run_times": {"this_property": ["HSE06 single point with band energies, 3 runs (10 atoms): from 49 s (48 k-points, bands at 7 k-points) to 2.0 min (135 k-points, bands at 8 k-points) on 16 vCPUs (AMD EPYC), summing to 4.2 min.", "HSE06 single point, 3 runs (10 atoms): from 29 s (80 k-points) to 44 s (135 k-points) on 16 vCPUs (AMD EPYC), summing to 1.7 min.", "HSE06+SOC single point with band energies (10 atoms, 80 k-points, bands at 2 k-points): 2.9 min on 32 vCPUs (AMD EPYC).", "Together these used 3.1 vCPU-hours."]}}